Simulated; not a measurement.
{"material": "Co(0001) on LiNbO₃(11−20) (lithium niobate structure)", "family": "metal films on oxides and halides", "design": {"metal": "Co(0001)", "substrate": "LiNbO3(11-20)"}, "interface": "Co(0001) on LiNbO₃(11−20) (lithium niobate structure)", "metal_structure": "hcp", "model": "A clean film on a clean face, at 0 K. It is strained to a common cell with at least six of its atoms to a layer, and never to a smaller one or a multiple of that, even where the two lattices match, so it usually meets the face at many different sites. The work of adhesion is the work to part them, or twice the metal's surface energy if that is less. The contact angle follows from it by the Young–Dupré equation.", "method": "r²SCAN+rVV10 with PAW at 450 eV, in the DFT code. The learned potential PET-MAD searched for the face's reconstruction and the film's placing, and DFT relaxed the lowest that it found, with the ceramic's lower half held and the film's outer layers rigid. There is no dipole correction. Each material's crystal and surface energy, and an insulator's band edges, were calculated once beforehand, and aren't among this design's timed runs.", "check_against_measurements": {"summary": "The work of adhesion was compared with published wetting, mostly read at second hand (Harding 1970, Ogino 1973, Li 1992, Gladkikh 2015, and others). Nearly all is of liquid drops, whose works were divided by 0.78, the median ratio of the liquids' measured tensions to the calculated surface energies. On 46 pairs, changes were 0.73 J/m² off, against 0.84 for predicting none, but changes of substrate alone were no better than predicting none, and Fe, Co and Ni on silica came out about 1 J/m² too low. So the least change is supported only for a change of metal. A single contact angle, fitted to all pairs, does better, at 0.60. Pairs that reacted in the laboratory were left out, though some are allowed here, such as Ti on MgO. The angle was not scored, and the height and the barrier are unchecked. Three pairs that were found later, on Y₂O₃ and BaTiO₃, were missed by 0.4 to 0.6 J/m², and leave those figures nearly as they are. Only 16 of the listed crystals were compared, so the rest are unchecked, as are films of Sb, Bi and compounds.", "properties": {"work of adhesion": {"bar": "missed, with an error in a change of 0.73 J/m² where at most 0.45 was allowed, and 73% of signs right where 80% were needed", "least_change_taken_as_resolved": "0.8 J/m²"}}, "failed": {"a work of adhesion's change between two substrates": "an error in a change of 0.68 J/m², against a bar of 0.45 and 0.60 for predicting no change"}}, "warnings": ["The pair was screened for reactions by a potential with no spin, which can miss this metal's.", "There is no Hubbard U, and no spin unless the metal is a magnet, so electrons that pass to the oxide's cations are poorly described."], "work_of_adhesion_J_per_m2": 1.27, "work_to_part_J_per_m2": 1.27, "work_to_part_before_sides_relax_J_per_m2": 2.48, "work_to_part_by_PET_MAD_J_per_m2": 1.56, "given_back_as_sides_relax_J_per_m2": {"film": 0.1, "ceramic": 1.11}, "contact_angle_degrees": 120, "metal_surface_energy_J_per_m2": 2.55, "ceramic_surface_energy_mean_of_both_faces_J_per_m2": 1.41, "first_layer_above_highest_ceramic_atom_angstrom": 1.47, "first_layer_to_nearest_ceramic_atom": {"Co–O": {"least_angstrom": 1.91, "mean_angstrom": 2.31, "film_atoms": 15, "film_atoms_near_the_least": 11, "near_means_within_angstrom": 0.35}, "Co–Li": {"least_angstrom": 2.62, "mean_angstrom": 3.26, "film_atoms": 15, "film_atoms_near_the_least": 4, "near_means_within_angstrom": 0.35}, "Co–Nb": {"least_angstrom": 2.57, "mean_angstrom": 3.14, "film_atoms": 15, "film_atoms_near_the_least": 6, "near_means_within_angstrom": 0.35}}, "in_the_top_angstrom_of_a_cell_of_the_bare_face": "3 O, 2 Li and 2 Nb", "area_angstrom2": 81.8, "film_principal_strains": [0.0291, 0.0069], "angle_as_laid_between_film_shortest_in_plane_bond_and_face_shortest_repeat_degrees": 23.5, "k_mesh": [4, 3, 1], "electron_barrier_with_HSE06_edges_eV": 1.05, "ceramic_HSE06_gap_on_its_mesh_eV": 5.07, "barrier_range_over_the_middle_atoms_eV": 1.29, "barrier_definition": "The bulk's HSE06 conduction edge, lined up on the electrostatic potential at the slab's middle atoms, less the slab's r²SCAN+rVV10 Fermi level. The range is the span of those atoms' line-ups. That span is between single sites of a thin, relaxed slab, and isn't the mean's error. In 173 test designs the innermost atoms alone moved the mean by at most about 0.25 eV.", "bulk_HSE06_and_r2SCAN_edges_seconds_on_16_CPUs": 8, "crystals": ["LiNbO₃ is indexed in R3c, with a = 5.114 Å, c = 13.845 Å, as DFT relaxed it. It started from the Crystallography Open Database's entry 2101175, which PET-MAD relaxed first."], "structure_relaxed_by_PET_MAD": {"cell_angstrom": [[-7.495, 0.0, 0.0], [-1.03, -10.909, 0.0], [0.0, 0.0, 27.848]], "elements": ["O", "O", "O", "O", "O", "O", "Li", "Li", "Li", "Li", "Nb", "Nb", "Nb", "Nb", "O", "O", "O", "O", "O", "O", "O", "O", "O", "O", "O", "O", "Li", "Li", "Li", "Li", "Nb", "Nb", "Nb", "Nb", "O", "O", "O", "O", "O", "O", "O", "O", "O", "O", "O", "O", "Li", "Li", "Li", "Li", "Nb", "Nb", "Nb", "Nb", "O", "O", "O", "O", "O", "O", "O", "O", "O", "O", "O", "O", "Li", "Li", "Li", "Li", "Nb", "Nb", "Nb", "Nb", "O", "O", "O", "O", "O", "O", "Co", "Co", "Co", "Co", "Co", "Co", "Co", "Co", "Co", "Co", "Co", "Co", "Co", "Co", "Co", "Co", "Co", "Co", "Co", "Co", "Co", "Co", "Co", "Co", "Co", "Co", "Co", "Co", "Co", "Co", "Co", "Co", "Co", "Co", "Co", "Co", "Co", "Co", "Co", "Co", "Co", "Co", "Co", "Co", "Co", "Co", "Co", "Co", "Co", "Co", "Co", "Co", "Co", "Co", "Co", "Co", "Co", "Co", "Co", "Co"], "positions_angstrom": [[-5.148, -4.038, 5.5], [-5.663, -9.493, 5.5], [-1.636, -0.36, 5.59], [-2.151, -5.815, 5.59], [-7.332, -2.372, 5.725], [-7.847, -7.826, 5.725], [-7.872, -4.988, 6.167], [-8.387, -10.443, 6.167], [-4.017, -5.349, 6.216], [-4.532, -10.804, 6.216], [-1.603, -1.906, 6.498], [-2.118, -7.36, 6.498], [-5.532, -2.584, 6.416], [-6.047, -8.039, 6.416], [-3.589, -1.994, 6.51], [-4.104, -7.449, 6.51], [-5.825, -0.501, 7.259], [-6.34, -5.956, 7.259], [-1.396, -3.874, 7.388], [-1.911, -9.328, 7.388], [-1.102, -1.205, 8.132], [-1.617, -6.659, 8.132], [-5.934, -3.222, 8.112], [-6.449, -8.677, 8.112], [-3.88, -4.878, 8.302], [-4.396, -10.332, 8.302], [-4.112, -2.791, 9.195], [-4.627, -8.245, 9.195], [-7.661, -2.682, 9.07], [-8.176, -8.136, 9.07], [-5.894, -5.2, 8.887], [-6.409, -10.655, 8.887], [-2.092, -4.782, 8.903], [-2.608, -10.237, 8.903], [-7.602, -4.854, 9.646], [-8.118, -10.308, 9.646], [-2.247, -3.182, 9.888], [-2.762, -8.636, 9.888], [-4.833, -1.161, 9.973], [-5.348, -6.616, 9.973], [-5.108, -3.873, 10.594], [-5.622, -9.335, 10.583], [-1.932, -0.44, 10.647], [-2.501, -5.874, 10.631], [-7.322, -2.114, 10.92], [-7.865, -7.594, 10.924], [-8.014, -5.296, 11.551], [-8.592, -10.781, 11.481], [-4.241, -5.42, 11.472], [-3.681, 0.044, 11.471], [-1.825, -2.204, 11.563], [-2.354, -7.538, 11.582], [-5.583, -2.36, 11.558], [-6.11, -7.835, 11.55], [-3.609, -2.04, 12.167], [-4.144, -7.479, 12.184], [-5.81, -0.479, 12.582], [-6.336, -5.921, 12.577], [-1.342, -3.8, 12.513], [-1.98, -9.228, 12.586], [-1.111, -1.076, 13.176], [-1.631, -6.532, 13.145], [-5.922, -3.172, 13.272], [-6.427, -8.617, 13.242], [-3.876, -4.907, 13.512], [-4.416, -10.18, 13.531], [-3.883, -2.611, 13.956], [-4.581, -8.134, 13.951], [-7.806, -2.635, 14.045], [-8.179, -8.042, 13.974], [-5.682, -5.022, 14.072], [-6.358, -10.514, 14.159], [-1.993, -4.929, 14.297], [-2.602, -10.391, 14.056], [-7.518, -4.558, 14.904], [-8.172, -9.896, 14.631], [-2.222, -3.065, 14.734], [-2.997, -8.484, 15.256], [-4.505, -1.186, 15.02], [-5.586, -6.807, 15.202], [-4.297, -11.971, 16.472], [-5.514, -14.268, 16.622], [-3.094, -5.436, 16.572], [-4.299, -7.66, 16.437], [-5.554, -9.83, 16.661], [-6.768, -12.083, 16.428], [-7.965, -14.306, 16.477], [-5.539, -5.49, 16.567], [-6.805, -7.64, 16.483], [-7.993, -9.879, 16.478], [-9.31, -11.99, 16.556], [-3.084, -14.133, 16.546], [-8.187, -5.486, 16.449], [-9.333, -7.634, 16.471], [-3.057, -9.877, 16.503], [-4.245, -10.614, 18.445], [-5.507, -12.752, 18.464], [-4.208, -14.949, 18.46], [-4.356, -6.251, 18.476], [-5.581, -8.356, 18.444], [-6.82, -10.622, 18.431], [-7.98, -12.812, 18.354], [-6.726, -14.954, 18.434], [-6.893, -6.23, 18.454], [-8.062, -8.405, 18.363], [-9.27, -10.576, 18.427], [-3.018, -12.739, 18.412], [-9.233, -14.939, 18.434], [-9.337, -6.241, 18.399], [-3.103, -8.38, 18.454], [-4.254, -12.039, 20.345], [-5.459, -14.221, 20.345], [-3.136, -5.493, 20.345], [-4.341, -7.675, 20.345], [-5.546, -9.857, 20.345], [-6.752, -12.039, 20.345], [-7.957, -14.221, 20.345], [-5.634, -5.493, 20.345], [-6.839, -7.675, 20.345], [-8.045, -9.857, 20.345], [-9.25, -12.039, 20.345], [-2.96, -14.221, 20.345], [-8.132, -5.493, 20.345], [-9.338, -7.675, 20.345], [-3.048, -9.857, 20.345], [-4.283, -10.584, 22.348], [-5.488, -12.766, 22.348], [-4.195, -14.948, 22.348], [-4.37, -6.22, 22.348], [-5.576, -8.402, 22.348], [-6.781, -10.584, 22.348], [-7.986, -12.766, 22.348], [-6.693, -14.948, 22.348], [-6.869, -6.22, 22.348], [-8.074, -8.402, 22.348], [-9.279, -10.584, 22.348], [-2.99, -12.766, 22.348], [-9.192, -14.948, 22.348], [-9.367, -6.22, 22.348], [-3.077, -8.402, 22.348]]}, "structure_relaxed_by_DFT": {"cell_angstrom": [[-7.495, 0.0, 0.0], [-1.03, -10.909, 0.0], [0.0, 0.0, 27.848]], "elements": ["O", "O", "O", "O", "O", "O", "Li", "Li", "Li", "Li", "Nb", "Nb", "Nb", "Nb", "O", "O", "O", "O", "O", "O", "O", "O", "O", "O", "O", "O", "Li", "Li", "Li", "Li", "Nb", "Nb", "Nb", "Nb", "O", "O", "O", "O", "O", "O", "O", "O", "O", "O", "O", "O", "Li", "Li", "Li", "Li", "Nb", "Nb", "Nb", "Nb", "O", "O", "O", "O", "O", "O", "O", "O", "O", "O", "O", "O", "Li", "Li", "Li", "Li", "Nb", "Nb", "Nb", "Nb", "O", "O", "O", "O", "O", "O", "Co", "Co", "Co", "Co", "Co", "Co", "Co", "Co", "Co", "Co", "Co", "Co", "Co", "Co", "Co", "Co", "Co", "Co", "Co", "Co", "Co", "Co", "Co", "Co", "Co", "Co", "Co", "Co", "Co", "Co", "Co", "Co", "Co", "Co", "Co", "Co", "Co", "Co", "Co", "Co", "Co", "Co", "Co", "Co", "Co", "Co", "Co", "Co", "Co", "Co", "Co", "Co", "Co", "Co", "Co", "Co", "Co", "Co", "Co", "Co"], "positions_angstrom": [[-5.148, -4.038, 5.5], [-5.663, -9.493, 5.5], [-1.636, -0.36, 5.59], [-2.151, -5.815, 5.59], [-7.332, -2.372, 5.725], [-7.847, -7.826, 5.725], [-7.872, -4.988, 6.167], [-8.387, -10.443, 6.167], [-4.017, -5.349, 6.216], [-4.532, -10.804, 6.216], [-1.603, -1.906, 6.498], [-2.118, -7.36, 6.498], [-5.532, -2.584, 6.416], [-6.047, -8.039, 6.416], [-3.589, -1.994, 6.51], [-4.104, -7.449, 6.51], [-5.825, -0.501, 7.259], [-6.34, -5.956, 7.259], [-1.396, -3.874, 7.388], [-1.911, -9.328, 7.388], [-1.102, -1.205, 8.132], [-1.617, -6.659, 8.132], [-5.934, -3.222, 8.112], [-6.449, -8.677, 8.112], [-3.88, -4.878, 8.302], [-4.396, -10.332, 8.302], [-4.112, -2.791, 9.195], [-4.627, -8.245, 9.195], [-7.661, -2.682, 9.07], [-8.176, -8.136, 9.07], [-5.894, -5.2, 8.887], [-6.409, -10.655, 8.887], [-2.092, -4.782, 8.903], [-2.608, -10.237, 8.903], [-7.602, -4.854, 9.646], [-8.118, -10.308, 9.646], [-2.247, -3.182, 9.888], [-2.762, -8.636, 9.888], [-4.833, -1.161, 9.973], [-5.348, -6.616, 9.973], [-5.113, -3.879, 10.564], [-5.618, -9.346, 10.553], [-1.925, -0.425, 10.619], [-2.481, -5.868, 10.621], [-7.332, -2.114, 10.894], [-7.872, -7.618, 10.909], [-8.062, -5.285, 11.535], [-8.596, -10.766, 11.497], [-4.224, -5.394, 11.456], [-3.661, 0.051, 11.442], [-1.826, -2.191, 11.598], [-2.354, -7.537, 11.608], [-5.605, -2.374, 11.555], [-6.12, -7.857, 11.541], [-3.627, -2.055, 12.15], [-4.155, -7.472, 12.171], [-5.818, -0.46, 12.492], [-6.355, -5.905, 12.43], [-1.341, -3.789, 12.469], [-1.951, -9.217, 12.578], [-1.144, -1.079, 13.187], [-1.642, -6.535, 13.152], [-5.959, -3.17, 13.246], [-6.428, -8.618, 13.23], [-3.924, -4.871, 13.55], [-4.406, -10.2, 13.459], [-3.9, -2.703, 13.921], [-4.548, -8.123, 13.959], [-7.847, -2.705, 13.994], [-8.204, -8.12, 13.965], [-5.775, -5.107, 13.982], [-6.277, -10.592, 14.076], [-2.055, -4.942, 14.352], [-2.58, -10.34, 14.098], [-7.54, -4.655, 14.824], [-8.107, -10.066, 14.584], [-2.22, -3.102, 14.731], [-2.942, -8.545, 15.148], [-4.578, -1.251, 14.945], [-5.558, -6.708, 15.057], [-4.283, -11.973, 16.517], [-5.466, -14.313, 16.73], [-3.058, -5.496, 16.69], [-4.297, -7.681, 16.529], [-5.521, -9.844, 16.739], [-6.74, -12.119, 16.587], [-7.936, -14.316, 16.582], [-5.523, -5.56, 16.712], [-6.738, -7.696, 16.583], [-7.966, -9.904, 16.527], [-9.251, -12.09, 16.692], [-3.044, -14.164, 16.622], [-8.11, -5.516, 16.574], [-9.279, -7.676, 16.58], [-3.044, -9.899, 16.587], [-4.248, -10.632, 18.579], [-5.486, -12.773, 18.533], [-4.185, -14.979, 18.599], [-4.339, -6.266, 18.585], [-5.552, -8.408, 18.566], [-6.803, -10.631, 18.548], [-7.977, -12.819, 18.551], [-6.716, -14.99, 18.59], [-6.889, -6.26, 18.543], [-8.047, -8.456, 18.498], [-9.262, -10.594, 18.525], [-3.012, -12.782, 18.554], [-9.219, -14.971, 18.512], [-9.335, -6.281, 18.565], [-3.064, -8.425, 18.551], [-4.22, -12.05, 20.587], [-5.425, -14.232, 20.587], [-3.102, -5.505, 20.587], [-4.307, -7.686, 20.587], [-5.512, -9.868, 20.587], [-6.718, -12.05, 20.587], [-7.923, -14.232, 20.587], [-5.6, -5.505, 20.587], [-6.805, -7.686, 20.587], [-8.011, -9.868, 20.587], [-9.216, -12.05, 20.587], [-2.926, -14.232, 20.587], [-8.098, -5.505, 20.587], [-9.304, -7.686, 20.587], [-3.014, -9.868, 20.587], [-4.249, -10.596, 22.591], [-5.454, -12.777, 22.591], [-4.161, -14.959, 22.591], [-4.336, -6.232, 22.591], [-5.542, -8.414, 22.591], [-6.747, -10.596, 22.591], [-7.952, -12.777, 22.591], [-6.659, -14.959, 22.591], [-6.835, -6.232, 22.591], [-8.04, -8.414, 22.591], [-9.245, -10.596, 22.591], [-2.956, -12.777, 22.591], [-9.158, -14.959, 22.591], [-9.333, -6.232, 22.591], [-3.043, -8.414, 22.591]]}, "run_times": ["search of a film's placings with PET-MAD (140 atoms): 239 s on 16 vCPUs (AMD EPYC).", "r²SCAN+rVV10 relaxation of a slab (140 atoms): 772 s on 60 vCPUs (AMD EPYC).", "r²SCAN+rVV10 relaxation of a slab, 4 runs (60 to 80 atoms): 82 to 1,401 s each on 16 vCPUs (Intel Xeon).", "r²SCAN+rVV10 levels of a slab (140 atoms): 161 s on 60 vCPUs (AMD EPYC)."]}